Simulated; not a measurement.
{"formula": "MgPtAl4", "space_group": "Cmcm", "property": "electric field gradients and quadrupole couplings", "method": {"name": "r²SCAN", "program": "dft", "known_error": "These runs use's own PAW data, which differ from the ground state's."}, "notes": ["The gradients are for atoms at rest. Vzz is the tensor's principal value of largest size. A coupling is the size of eQVzz/h, for the isotope's tabulated quadrupole moment Q (Stone, IAEA, INDC(NDS)-0833, 2021). A site's number counts its element's sites in the structure's order.", "Spin–orbit coupling is left out, which can move the gradients at and beside Pt. In our tests it moved some heavy elements' by next to nothing, and Bi's in Bi₂Se₃ by over half.", "We haven't compared a gradient at Pt with measurement, so the known error doesn't cover it."], "caution": "Some of these results are doubtful; see the notes after them.", "values": {"sites": {"Mg": {"Vzz_1e21_V_per_m2": 2.23, "asymmetry": 0.44, "isotope": "25Mg", "quadrupole_coupling_size_MHz": 10.7, "highest_NQR_line_MHz": 3.11}, "Pt": {"Vzz_1e21_V_per_m2": -7.71, "asymmetry": 0.54, "Vzz_axis": "along c"}, "Al1": {"Vzz_1e21_V_per_m2": -3.59, "asymmetry": 0.44, "isotope": "27Al", "quadrupole_coupling_size_MHz": 12.7, "highest_NQR_line_MHz": 3.69}, "Al2": {"Vzz_1e21_V_per_m2": -3.36, "asymmetry": 0.31, "isotope": "27Al", "quadrupole_coupling_size_MHz": 11.9, "highest_NQR_line_MHz": 3.51}, "Al3": {"Vzz_1e21_V_per_m2": -1.33, "asymmetry": 0.76, "isotope": "27Al", "quadrupole_coupling_size_MHz": 4.72, "highest_NQR_line_MHz": 1.3}}}, "structure": {"cell": {"a": 3.923, "b": 14.579, "c": 7.388}, "sites": [["Mg", "4c", 0, 0.3751, 0.25], ["Pt", "4c", 0, 0.7391, 0.25], ["Al", "4a", 0, 0, 0], ["Al", "4c", 0, 0.5684, 0.25], ["Al", "8f", 0, 0.1832, 0.0556]], "relaxed_in": "r²SCAN", "starting_structure": "a guess, made by putting other elements into a known structure and scaling its cell"}, "ground_state": {"method": "r²SCAN", "program": "dft", "energy_above_hull_meV_per_atom": 51, "magnetic_order": "none"}, "notes_on_the_results": {"notes": ["By Löwdin's projections in the DFT code, Pt's d orbitals hold 9.10 electrons, and dxy + dx²−y² − (dxz + dyz)/2 − dz² is +0.02, with z along the axis of Vzz. These counts move charge from anions to cations, so they compare only between sites with like neighbours, and to about 0.03 electron. A positive imbalance makes Vzz more positive, but uneven p orbitals, which aren't counted, often outweigh it.", "The gradient at Pt is what is left of large parts that cancel.", "At Mg, Al1, Al2 and Al3, a coarser mesh of k-points may change the gradient by up to a quarter, or by 0.04 × 10²¹ V/m² where it is small."]}, "run_times": {"this_property": ["r²SCAN single point with electric field gradients (12 atoms, 1,120 k-points): 60 s on 4 vCPUs (Intel Xeon).", "r²SCAN single point with electric field gradients on a coarser k-mesh as a check (12 atoms, 480 k-points): 55 s on 4 vCPUs (Intel Xeon).", "r²SCAN single point (12 atoms, 480 k-points): 8 s on 16 vCPUs (AMD EPYC).", "Together these used 9.8 vCPU-minutes."]}}